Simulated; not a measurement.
{"formula": "Y2Zn3Sn", "space_group": "Fmmm", "property": "magnetic ground state among collinear orders", "method": {"name": "r²SCAN", "program": "dft", "known_error": "On metals with no moment on V to Ni or in an f shell in our tests, it told rightly whether a magnet has a net moment or is an antiferromagnet in 4 of 7, gave moments to 7 of 18 that have no magnetic order, and made weak magnets' moments several times too large. Its competing phases and elements may have used any of our builds. Put on one zero, their energies agreed within 0.13 meV per atom in nine of ten, but about one magnetic run in fifty ended in another state."}, "notes": ["The moments are spins alone, and a site's is that within a sphere whose radius is about 0.4 of its atom's shortest bond.", "A label such as Y1 counts that element's sites, in the structure's order.", "The values with spin–orbit coupling rest on a further run, with no atom moved and the spins started along c. All the others leave it out.", "This is the lowest state found from seven collinear starts."], "caution": "Some of these results are doubtful; see the notes after them.", "structure": {"cell": {"a": 7.339, "b": 8.976, "c": 15.526}, "sites": [["Y", "8f", 0.25, 0.25, 0.25], ["Y", "8g", 0.2444, 0, 0], ["Zn", "8i", 0, 0, 0.1608], ["Zn", "16m", 0, 0.2426, 0.0798], ["Sn", "8i", 0, 0, 0.3342]], "relaxed_in": "r²SCAN", "starting_structure": "a calculated one from the Alexandria database"}, "values": {"magnetic_order": "ferromagnetic", "kind_of_order_is_decided_in_this_method": false, "net_moment_μB_per_formula_unit": 0.28, "magnetisation_T": 0.026, "site_moments_μB": {"Y1": 0.06, "Y2": 0.06}, "spin_polarisation_at_fermi_level_percent": -5, "with_spin_orbit": {"net_spin_moment_μB_per_formula_unit": 0.39}, "without_it_on_the_same_k_points": {"net_spin_moment_μB_per_formula_unit": 0.39}}, "ground_state": {"method": "r²SCAN", "program": "dft", "energy_above_hull_meV_per_atom": 21}, "notes_on_the_results": {"notes": ["Its moments are too faint for the states to be ranked, so the kind of order isn't decided.", "The polarisation is averaged over about 0.1 eV, and is negative since it favours the minority spin.", "DFT often gives a metal weak moments that the real one lacks, so this one's may not be real.", "Its states at the Fermi level have no value with spin–orbit coupling, since the ground state and the further runs with it and without it don't all have the same net moment, which may or may not be the coupling's doing."]}}